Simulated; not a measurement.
{"material": "amorphous Ti₀.₈Al₀.₂O₁.₆₃N₀.₁₈ on GaN", "family": "amorphous insulators on GaN and silicon carbide", "design": {"channel": "GaN", "host": "Ti", "guest": "Al", "share": 0.2, "nitrogen": 0.1}, "what": "band alignment of amorphous Ti₀.₈Al₀.₂O₁.₆₃N₀.₁₈ on GaN(0001)", "method": "The line-up is the mean of 10 stacks in r²SCAN, and the insulator's edges are the median of 6 vibrating cells in dielectric-dependent PBE0. All were quenched with the learned potential PET-MAD. The channel's edges are HSE06's, with spin–orbit coupling. The code is our DFT code, but for the channel's lattice and spin–orbit shift and the permittivity, which are VASP's. The interfaces are abrupt, with no interlayer. A stack has a gap if r²SCAN gives it over 0.3 eV at its one k-point. The others are averaged in, and the barriers are unsound if they are the majority. The optical permittivity is from r²SCAN in VASP.", "check_against_measurements": {"summary": "Barriers for holes were compared with 18 photoemission values from three groups, mostly of simple oxides on GaN. A change of insulator within one group's values was 0.63 eV off, against 1.03 eV for predicting no change, but among the metal oxides alone it was hardly better than predicting no change. Barriers for electrons failed the same check (1.6 eV off, no better than no change), and oxynitrides, the interface's own dipole and the other properties are unchecked.", "properties": {"barrier for holes": {"bar": "missed, with an error in a change of 0.63 eV, where 0.5 was allowed and predicting no change gives 1.03", "least_change_taken_as_resolved": "0.65 eV"}}, "failed": {"barrier for electrons": "an error in a change of 1.63 eV, against a bar of 0.50 and 1.60 for predicting no change"}}, "known_limit": "Against 12 measured cases on GaN and SiC, ten of this method's conduction edges were within about 0.8 eV, as often high as low. MgO's was about 3 eV too low, and that of an oxide of Al and Ti 1.5 eV too high. So a change in the barrier for electrons between insulators was no better than predicting none.", "caveats": ["By our own rule, a cell is partly crystallised if its cations' strongest Bragg peak is over half a perfect crystal's. Glassy ones have 0.15 to 0.4 of it, and some lie between.", "The hybrid's gaps of these glasses can miss those of real films by about 2 eV either way. Silica's is 9.9 eV against a measured 8.9 (Afanas'ev and Stesmans, 2000), and MgO's barriers on GaN are 2.3 eV for holes and 0.1 for electrons, against a measured 1.2 and 2.8 (Supardan and colleagues, 2019)."], "why_null": "On GaN, this method put the conduction edge about 3 eV too low for MgO, and 1.5 eV too high for an oxide of Al and Ti, so it gives no barrier for electrons for insulators like those.", "against_photoemission": "This very pair wasn't compared. In the check's TiO₂ on GaN, the insulator's conduction edge over the channel's valence edge is 0.53 eV above one group's measured value, and the barrier for holes is 0.34 eV above one group's measured value. Nitrogen moves the valence edge, and this design may miss by another amount.", "percent_of_stacks_with_a_gap": 100.0, "channel_gap_ev": 3.154, "values": {"electron_barrier_ev": null, "hole_barrier_ev": 0.468, "insulator_gap_ev": 4.287}, "standard_errors_of_sampling": {"electron_barrier_ev": null, "hole_barrier_ev": 0.108, "insulator_gap_ev": 0.069}, "partly_crystallised_but_counted_with_the_rest": {"stacks": "0 of 10", "cells_of_the_glass": "0 of 6"}, "definitions": "The barrier for holes is the channel's valence edge less the insulator's, and that for electrons is the insulator's conduction edge less the channel's. By our own rule, the glass's valence edge passes over one filled level for every 20 anions, which in oxides usually puts it 0.2 to 0.7 eV under the highest, and with nitrogen can put it further. Its conduction edge passes over up to as many empty levels that are spread over fewer than ten atoms.", "run_times": ["r²SCAN and HSE06 on the channel's crystal in our DFT code (4 atoms): 11 s on 16 vCPUs (Intel Xeon).", "melt, quench and vibrations of the glass with PET-MAD, 6 runs (112 atoms): 1,138 to 1,196 s each on 4 vCPUs (Intel Xeon).", "r²SCAN relaxation of the glass in our DFT code, 6 runs (112 atoms): 337 to 763 s each on 16 vCPUs (AMD EPYC, Intel Xeon).", "levels of the glass in our DFT code, once with HSE06 and twice with dielectric-dependent PBE0, 6 runs (112 atoms): 339 to 1,018 s each on 16 vCPUs (AMD EPYC).", "melt and quench of the insulator on the channel with PET-MAD, 10 runs (289 atoms): 732 to 1,384 s each on 16 vCPUs (AMD EPYC, Intel Xeon).", "r²SCAN relaxation of the stack in our DFT code, 10 runs (379 atoms): 357 to 1,357 s each on 16 vCPUs (AMD EPYC, Intel Xeon)."]}